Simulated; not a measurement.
{"formula": "Cu2MgSiS4", "space_group": "I-42m", "property": "point defect", "of": {"defect": "N on S's site"}, "method": {"name": "HSE06 supercell at one k-point, with the atoms held where r²SCAN left them after a search in PBEsol, and corrected for its size", "program": "VASP 6.6.1, with our DFT code for the band gap and the permittivities, and pydefect 0.10.1 for the correction", "known_error": "Only two deep acceptors' levels were checked, which were 0.06 and 0.13 eV deeper than measured; it binds localised holes less deeply than our study in r²SCAN, by up to 2 eV in the widest gaps."}, "notes": ["Charges from +1 to −1 were calculated, in a supercell of 48 atoms whose images lie 9.9 Å apart. There, at one mean-value k-point, away from Γ, VASP relaxed eight defect structures with PBEsol, and then, with r²SCAN, the best at each charge that the defect held. A relaxation stops, often at its first step in the second functional, once it is predicted to gain under 4 meV more in the first or 8 meV in the second, and that gain is counted. One that runs out of steps may have up to 50 meV left. The size correction (after Kumagai and Oba) uses a static permittivity of 8.2.", "Only the nearest neighbours are listed, so longer bonds may be left out.", "The remaining notes are on the crystal's structure and ground state.", "r²SCAN puts Cu's and Ag's filled d levels too high, so such a compound's gap is typically 0.6 to 1.1 eV too narrow, and can close."], "caution": "Some of these results are doubtful; see the notes after them.", "structure": {"cell": {"a": 5.391, "c": 10.228}, "sites": [["Cu", "4d", 0, 0.5, 0.25], ["Mg", "2a", 0, 0, 0], ["Si", "2b", 0, 0, 0.5], ["S", "8i", 0.2249, 0.2249, 0.3742]], "relaxed_in": "r²SCAN", "starting_structure": "a calculated one from the Open Quantum Materials Database"}, "values": {"host_band_gap_eV": 2.98, "stable_charges": [0, -1], "further_charges_may_be_stable": true, "transition_levels": [{"charges": "0/-1", "above_valence_band_eV": 0.65, "below_conduction_band_eV": 2.32}]}, "ground_state": {"method": "r²SCAN", "program": "our DFT code", "energy_above_hull_meV_per_atom": 3, "magnetic_order": "none"}, "notes_on_the_results": {"notes": ["VASP then ran HSE06 on two of the defect's structures and on the perfect cell, with the atoms held. Those are the states that were stable in r²SCAN or might become so, and the hybrid hasn't tested any other charge. The valence-band top is the perfect cell's highest level, moved by r²SCAN's step from its k-point to the true top, and the gap of 3.0 eV is HSE06's by our DFT code.", "As the Fermi level rises through the gap, the defect's charge goes from 0 to −1. (0/−1) lies 0.65 eV above the valence-band top and 2.32 eV below the conduction-band bottom. No positive state was found to be stable in the gap (but no starting structure put a second hole into the first one's distortion).", "Counting from the valence-band top, the study from r²SCAN's energies, in the same gap, has (0/−1) at 0.77 eV. That study's energy at a charge of 0 isn't plain r²SCAN's, whose self-interaction tends to spread a carrier. The trapped hole's energy is taken from its orbital, as calculated in the same structure without that carrier.", "At a charge of −1, it has 1 Si at 1.68 Å, 2 Cu at 2.00 Å and 1 Mg at 2.03 Å, where S had 1 Si at 2.14 Å, 2 Cu at 2.30 Å and 1 Mg at 2.46 Å. At a charge of 0, with one unpaired electron and 73% of the atoms' spin on two Cu and one N, it has 1 Si at 1.71 Å, 2 Cu at 1.95 Å and 1 Mg at 2.08 Å, where S had 1 Si at 2.14 Å, 2 Cu at 2.30 Å and 1 Mg at 2.46 Å, and lies 0.3 Å off the site.", "With self-interaction taken out, the study in r²SCAN traps a hole 0.77 eV from the valence-band top, at a charge of 0. Methods can differ by half an eV or more on such a carrier, even on one structure.", "HSE06 often makes so wide a gap too narrow, by a few tenths of an eV or, in the widest, by over 2 eV, so levels may lie further from one edge or both than is given, and one just inside the true gap may be missed."]}, "run_times": {"this_property": ["Our DFT code, r²SCAN single point (8 atoms, 75 k-points): 7 s on 4 vCPUs (Intel Xeon).", "Our DFT code, HSE06 single point with band energies (8 atoms, 75 k-points, bands at 4 k-points): 22 s on 16 vCPUs (Intel Xeon).", "Our DFT code, r²SCAN single point with band energies (8 atoms, 147 k-points, bands at 4 k-points): 7 s on 4 vCPUs (Intel Xeon).", "Our DFT code, r²SCAN DFPT Γ-point phonons, permittivity and Born charges with their ground state (8 atoms, 5×5×5 k-mesh, further k-points of its own for the field's response): 21 s on 16 vCPUs (AMD EPYC).", "pydefect, finite-size charge corrections, 13 runs: 1 to 4 s each on 4 vCPUs, summing to 29 s.", "Its runs, timed or not, include those on the perfect crystal, and the semilocal search for the defect's structures."]}}